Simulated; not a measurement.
{"formula": "ScRuAuZn", "space_group": "Pmmm", "property": "plasma frequency and Fermi velocity", "method": {"name": "r²SCAN", "program": "The DFT code and BoltzTraP2 26.3.1", "known_error": "In our tests on 28 metals, its plasma frequencies missed the measured ones by 13% in the median and were mostly too high, most of all in the magnets Fe and FeSn, at 1.7 and 2.6 times the measured."}, "notes": ["BoltzTraP2 interpolated the bands from 1296 irreducible k-points. The sums over the Fermi surface are at 300 K, without spin–orbit coupling. The plasma frequency is Drude's, unscreened. All electrons are taken to have one mean free path λ, which isn't calculated. Correlations that make electrons heavier are left out."], "structure": {"cell": {"a": 3.55, "b": 4.085, "c": 4.329}, "sites": [["Sc", "1a", 0, 0, 0], ["Ru", "1f", 0.5, 0.5, 0], ["Au", "1d", 0.5, 0, 0.5], ["Zn", "1g", 0, 0.5, 0.5]], "relaxed_in": "r²SCAN", "starting_structure": "a calculated one from the Alexandria database"}, "values": {"plasma_frequency_eV": 3.47, "rms_fermi_velocity_1e5_m_per_s": 5.8, "resistivity_times_mean_free_path_1e-16_ohm_m2": 25.2, "lowest_plasma_frequency_eV": 3.0, "highest_plasma_frequency_eV": 3.85, "resistivity_times_mean_free_path_along_best_axis_1e-16_ohm_m2": 21.0, "resistivity_times_mean_free_path_along_worst_axis_1e-16_ohm_m2": 31.6}, "ground_state": {"method": "r²SCAN", "program": "dft", "energy_above_hull_meV_per_atom": 39, "magnetic_order": "none"}, "notes_on_the_results": {"notes": ["The plasma frequency is 3.85 eV along a, 3.50 along b and 3.00 along c, with a root mean square of 3.47. On their own k-mesh, these sums have 0.21 states per eV and atom at the Fermi level.", "The resistivity times λ is 21.0 × 10⁻¹⁶ Ω m² along a, 25.3 along b and 31.6 along c, with a harmonic mean of 25.2."]}, "run_times": {"this_property": ["r²SCAN single point with band energies, 4 runs (4 atoms, 672 k-points): from 10 s (bands at 205 k-points) to 15 s (bands at 320 k-points) on 4 vCPUs (AMD EPYC), summing to 51 s.", "r²SCAN single point with band energies (4 atoms, 672 k-points, bands at 1,296 k-points): 9 s on 16 vCPUs (AMD EPYC).", "BoltzTraP2, band interpolation and Boltzmann transport, 3 runs (4 atoms, 4 bands): from 6 s (205 irreducible k-points) to 11 s (1,296 irreducible k-points) on 4 vCPUs (AMD EPYC), summing to 26 s.", "Together these used 7.5 vCPU-minutes."]}}